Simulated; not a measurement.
{"fragment": "MoO(NH)Cl3", "formula": "MoHNOCl3", "face": "β-Mo₂N(001)", "about": "Part of a network of reactions for the thermal atomic layer deposition of Mo2N on itself. The slab was cut from the crystal at rev-vdW-DF2's lattice (a = 4.244, c = 7.987 Å), and is 10.3 Å thick, with its lowest 67% of atoms held and Mo and N outermost. In rev-vdW-DF2 it had the lowest surface energy of 12 endings with the film's own formula, of 8 low-index faces that aren't polar, each in its smallest cell. In rev-vdW-DF2's tests of this slab with Cl, CO and an adatom, a finer k-mesh than the energies' moved an energy of adsorption by up to 0.03 eV (1.3%), a wider cell (where the site was the same) by 0.01 eV (0.4%), and more held layers by 0.01 eV (0.6%), where the percentages are of those energies' mean size. In rev-vdW-DF2 3.5% of the bulk crystal's phonon modes are imaginary, down to 125i cm⁻¹, so it may distort, though this slab didn't. By that functional's static energies this ending would take up more N wherever the film is stable, so a lone fragment here binds to a face that would probably be partly covered. Vibrations are taken on a rigid slab, so by the reduced mass the stretch of a bond to one of its N, other than H's, can be a quarter or more too low. The film is taken to be this form of the crystal, though it may grow in another, or be amorphous.", "method": "Plane-wave PAW DFT. rev-vdW-DF2 made the structures and vibrations, from starts that learned potentials proposed, and r²SCAN+rVV10, optB88-vdW and RPBE are single points on those structures. optB88-vdW is close kin to rev-vdW-DF2, so their agreement shows little, and RPBE has no dispersion, so it binds large fragments too weakly. A star marks what is adsorbed. Each fragment is alone in its cell on a clean face, where a film that grows is crowded and rough. Energies are electronic, with no zero-point energy unless they say so. The slab is Mo72N36, with its lowest 72 atoms held, in a cell of 1.08 nm² by 27.5 Å, with a dipole correction. Its k-mesh is 2×2 shifted for structures and 3×3 shifted for energies, which are extrapolated from a Gaussian smearing of 0.2 eV. Each energy had a search for lower electronic states. rev-vdW-DF2's also tested for a magnet, and the other methods have spin only where it found one. Free molecules and solids were relaxed in rev-vdW-DF2 too, in cells and meshes of their own, and each method has one cutoff for them and the slab. Atoms count as bonded within 1.22 times the sum of their covalent radii plus 0.1 Å, and hollows of different stacking aren't told apart. Wavenumbers are with the slab held still, so by the reduced mass the stretch of a bond to one of its atoms is too low, by up to about half where that atom is much the lighter.", "search": "The learned potential PET-MAD relaxed 112 starts, which were made by docking it at random sites. It then tried 96 changes to the lowest. Another learned potential relaxed 144 more starts. DFT relaxed 2 of the proposed structures.", "known_errors": ["Against 9 binding energies of H, O and small molecules on Ru, Rh and Ir, derived from measurements, the mean absolute error was 0.33 eV (29% of the mean size) in rev-vdW-DF2, 0.49 (43%) in r²SCAN+rVV10, 0.33 (29%) in optB88-vdW and 0.29 (25%) in RPBE. In rev-vdW-DF2, all of them were too strong. RPBE's error is mostly that of NH₃ and two alkanes, which it binds too weakly or not at all. In rev-vdW-DF2, 7 differences between them of over 0.2 eV (0.61 on average) were 25% off, and 100% had the right sign. So rev-vdW-DF2 missed our pass mark (0.2 eV and 25%, with differences under 50% off and 85% right in sign). Trends between faces are barely tested. No measured case had a halogen, a precursor or a large ligand, or was on Mo or a compound.", "In all 26 whole reactions that were checked against tabulated enthalpies (of metal halides, carbonyls and RuO₄), all four methods put the way from the gaseous precursor to the film too far uphill, by a mean 1.6 to 1.9 eV a molecule (47% to 57% of the mean size). Their spread doesn't show this error, and how it's shared among the steps is unknown.", "A random 75 early fragments were searched again, about three times as hard and from another seed. In rev-vdW-DF2 that found a state over 0.1 eV lower (3% of a mean formation energy) in 6 of them, by at most 0.8 eV. The larger ones among them had had about 50 to 65 starts on PET-MAD, where later ones have 112."], "first_starts_that_became_something_else_on_PET-MAD": {"MoO(NH)Cl* + 2 Cl*": 49, "MoO(NH)Cl2* + Cl*": 30}, "formation_energy_eV": {"reaction": "Mo(solid) + 3 HCl(g) + NH3(g) + H2O(g) → MoO(NH)Cl3* + 3.5 H2(g)", "rev-vdW-DF2": -6.22, "r²SCAN+rVV10": -6.72, "optB88-vdW": -6.6, "RPBE": -4.22, "range": "2.50 eV, 42% of their mean size (0.50 eV without RPBE)", "signs": "agree"}, "in_rev-vdW-DF2": {"bonded": "Mo to 4 Mo; Cl to 1 Mo (×2); N to 1 Mo; O to 1 Mo", "bonds_to_the_slab_Å": {"Mo1–Mo(s)": [2.77, 2.84, 2.99, 3.1], "Cl2–Mo(s)": [2.43], "Cl4–Mo(s)": [2.42], "N5–Mo(s)": [1.95], "O7–Mo(s)": [1.98]}, "own_bonds_Å": {"Mo1–Cl2": 2.55, "Mo1–Cl3": 2.37, "Mo1–Cl4": 2.62, "Mo1–N5": 1.92, "N5–H6": 1.02, "Mo1–O7": 1.84}, "bader_charge_e": -1.64, "bader_charges_e": {"Mo1": 1.63, "Cl2": -0.56, "Cl3": -0.52, "Cl4": -0.56, "N5": -1.12, "H6": 0.4, "O7": -0.92}, "work_function_eV": {"clean": 4.15, "with_it": 5.5}, "d_band_centre_of_the_bonded_atoms_when_clean_eV": -0.3, "largest_move_of_a_slab_atom_Å": 0.17, "wavenumbers_cm-1": "66 75 105 126 142 149 161 165 207 238 272 278 296 334 453 528 556 647 690 837 3388", "poses_and_their_eV_above_it_on_the_structures_mesh": [["Mo to 4 Mo; Cl to 1 Mo (×2); N to 1 Mo; O to 1 Mo", 0.0], ["Mo to 4 Mo; Cl to 1 Mo (×2); N to 1 Mo; O to 1 Mo", 0.04]], "structure_Å": "Mo1 0.00 0.00 1.85; Cl2 1.91 -1.65 2.21; Cl3 -0.19 0.10 4.22; Cl4 1.93 1.75 2.14; N5 -1.20 1.50 1.84; H6 -1.57 2.00 2.65; O7 -1.21 -1.38 1.71; Mo(s) 1.68 1.53 -0.26; Mo(s) -1.26 -1.40 -0.27; Mo(s) -1.24 1.51 -0.11; Mo(s) 1.66 -1.40 -0.20"}, "run_times": ["a search for a fragment's poses with the learned potential PET-MAD (115 atoms): 1,369 s on 16 vCPUs (AMD EPYC).", "relaxations with a learned potential, and not DFT (115 atoms): 30 s on one shared H100.", "rev-vdW-DF2 relaxation of a slab, 3 runs (108 to 115 atoms): 56 to 639 s each on 16 vCPUs (AMD EPYC, Intel Xeon).", "rev-vdW-DF2 single point on a slab, with a search for lower electronic states, 3 runs (108 to 115 atoms): 31 to 1,487 s each on 16 vCPUs (AMD EPYC, Intel Xeon).", "r²SCAN+rVV10 single point on a slab, with a search for lower electronic states, 2 runs (108 to 115 atoms): 227 to 481 s each on 16 vCPUs (AMD EPYC, Intel Xeon).", "optB88-vdW single point on a slab, with a search for lower electronic states, 2 runs (108 to 115 atoms): 82 to 95 s each on 16 vCPUs (AMD EPYC, Intel Xeon).", "RPBE single point on a slab, with a search for lower electronic states, 2 runs (108 to 115 atoms): 122 to 155 s each on 16 vCPUs (Intel Xeon).", "rev-vdW-DF2 force constants of an adsorbate by finite differences in the DFT code, 2 runs (115 atoms): 423 to 543 s each on 16 vCPUs (AMD EPYC, Intel Xeon)."]}